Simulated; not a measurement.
{"formula": "C2H8CuMoN2O4", "space_group": "P2_1/c", "property": "band gap", "method": {"name": "HSE06, without phonons or spin–orbit coupling", "program": "dft", "known_error": "In our tests on nine magnetic oxides of copper, HSE06's gap was always wider than the measured one, by 1.4 eV on average."}, "notes": ["The least direct gap is taken within one spin.", "Excitations within a partly filled d shell can absorb light far below this gap.", "Coordinates of k are in the reciprocal axes of the conventional cell.", "The remaining notes are on the crystal's structure and ground state.", "r²SCAN binds monovalent Cu in oxides too weakly against divalent Cu and the metal, by about 0.1 eV for each Cu atom in our test against measurement. So it makes Cu₂O unstable against CuO and Cu, though the real one is stable.", "r²SCAN+rVV10 can choose the wrong magnetic order, or give one to a crystal that really has none."], "caution": "The crystal's structure or ground state is in some doubt; see the notes after the results.", "structure": {"cell": {"a": 9.72, "b": 9.336, "c": 7.617, "beta": 109.07}, "sites": [["N", "4e", 0.1605, 0.1812, 0.1925], ["N", "4e", 0.3369, 0.5525, 0.7464], ["H", "4e", 0.0874, 0.2226, 0.0743], ["H", "4e", 0.1394, 0.2301, 0.3004], ["H", "4e", 0.3171, 0.1899, 0.0591], ["H", "4e", 0.3538, 0.1915, 0.7499], ["H", "4e", 0.3568, 0.5778, 0.6256], ["H", "4e", 0.3737, 0.6357, 0.8362], ["H", "4e", 0.3981, 0.0956, 0.4616], ["H", "4e", 0.5168, 0.0931, 0.3246], ["Cu", "4e", 0.1231, 0.5302, 0.6964], ["Mo", "4e", 0.1758, 0.6006, 0.2234], ["C", "4e", 0.3126, 0.2018, 0.1999], ["C", "4e", 0.4039, 0.0857, 0.3215], ["O", "4e", 0.0841, 0.0045, 0.8487], ["O", "4e", 0.0825, 0.7331, 0.6507], ["O", "4e", 0.1849, 0.5075, 0.0281], ["O", "4e", 0.351, 0.6367, 0.3746]], "relaxed_in": "r²SCAN+rVV10", "starting_structure": "a measured one from the Crystallography Open Database"}, "values": {"band_gap_eV": 3.93, "gap_type": "between opposite spins", "valence_top_at": "zone-boundary point k = (0, 0.5, 0.5)", "conduction_bottom_at": "zone-boundary point k = (0.5, 0, 0)", "least_direct_gap_eV": 4.4, "least_direct_gap_at": "zone-boundary point k = (0.5, 0, 0)", "sizes_of_the_largest_moments_within_atomic_spheres_μB": {"Cu": 0.73}}, "ground_state": {"method": "r²SCAN+rVV10", "program": "dft", "energy_above_hull_meV_per_atom": 121, "band_gap_eV": 1.75, "magnetic_order": "ferromagnetic", "kind_of_order_is_decided_in_this_method": false}, "notes_on_the_results": {"notes": ["The valence top is in the majority spin, and the conduction bottom in the other.", "The remaining notes are on the crystal's structure and ground state.", "The magnetic order is undecided, since the lowest states are too close to rank with confidence."]}, "run_times": {"this_property": ["HSE06 single point with band energies (72 atoms, 12 k-points, bands at 6 k-points, spin-polarised): 64 s on 32 vCPUs (AMD EPYC)."]}}